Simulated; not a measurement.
{"formula": "YIrGe", "space_group": "P4/nmm", "property": "Mössbauer parameters", "of": {"nucleus": "193Ir"}, "method": {"name": "r²SCAN", "program": "dft", "known_error": "These runs use's own PAW data, which differ from the ground state's."}, "notes": ["Spin–orbit coupling is left out, which can move the gradients at and beside Ir. In our tests it moved some heavy elements' by next to nothing, and Bi's in Bi₂Se₃ by over half."], "caution": "The crystal's structure or ground state is in some doubt; see the notes after the results.", "structure": {"origin_choice": 2, "cell": {"a": 4.128, "c": 6.896}, "sites": [["Y", "2c", 0.25, 0.25, 0.3162], ["Ir", "2a", 0.75, 0.25, 0], ["Ge", "2c", 0.25, 0.25, 0.7806]], "relaxed_in": "r²SCAN", "starting_structure": "a calculated one from the Alexandria database"}, "values": {"sites": {"Ir": {"isomer_shift_mm_per_s": -0.33, "quadrupole_splitting_mm_per_s": -0.88, "Vzz_1e21_V_per_m2": -5.74, "asymmetry": 0, "Vzz_axis": "along c"}}}, "ground_state": {"method": "r²SCAN", "program": "dft", "energy_above_hull_meV_per_atom": 88, "magnetic_order": "none"}, "notes_on_the_results": {"notes": ["The parameters are for atoms at rest. Velocities are for the γ ray of 73 keV. The splitting has the sign of eQVzz, for the ground level's tabulated quadrupole moment Q of +751 mb (Stone, IAEA, INDC(NDS)-0833, 2021).", "By Löwdin's projections in the DFT code, Ir's d orbitals hold 8.03 electrons, and dxy + dx²−y² − (dxz + dyz)/2 − dz² is −0.08, with z along the axis of Vzz. These counts move charge from anions to cations, so they compare only between sites with like neighbours, and to about 0.03 electron. A positive imbalance makes Vzz more positive, but uneven p orbitals, which aren't counted, often outweigh it.", "The isomer shift is against Ir metal, from the density at the nucleus by a straight line that is fitted to the measured shifts of 7 sites. So few sites make the known error itself unsure, and five of them are complex ions, which we calculated in salts of our own choice.", "The remaining notes are on the crystal's structure and ground state.", "The crystal lies 88 meV per atom above another structure of this formula, one from the Materials Project in space group Pnma."]}, "run_times": {"this_property": ["r²SCAN single point with electric field gradients (6 atoms, 3,200 k-points): 87 s on 4 vCPUs (Intel Xeon).", "r²SCAN single point with electric field gradients on a coarser k-mesh as a check (6 atoms, 1,536 k-points): 47 s on 4 vCPUs (Intel Xeon).", "r²SCAN single point (6 atoms, 720 k-points): 15 s on 4 vCPUs (Intel Xeon).", "Together these used 9.9 vCPU-minutes."]}}